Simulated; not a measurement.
{"material": "amorphous Co₈₀B₁₃Hf₇", "nominal_atomic_percent": {"B": 13.0, "Co": 80.0, "Hf": 7.0}, "how_its_cells_were_made": "The learned potential PET-OMat-S 1.0 cooled 4 melts of about 100 atoms (starting temperature 2500 to 2800 K) at 70 to 78 K/ps, with its pressure corrected to DFT's, to 45% of their starting temperature, and then to 300 K in a few ps. VASP, in r²SCAN at one k-point, with collinear spin from a ferromagnetic start, then relaxed each glass's atoms and volume at 0 K. So fast a quench leaves more disorder than a real glass has, and the composition may really crystallise or unmix.", "cell": "Number 3 of 4. One cell's values scatter about the glass's.", "atoms_in_the_cell": {"B": 13, "Co": 79, "Hf": 7}, "structure": {"method": "A learned potential's quench, relaxed in r²SCAN by VASP.", "cubic_cell_side_angstrom": 10.236, "positions_angstrom": {"B": [[0.08, 0.79, 8.46], [4.79, 8.07, 0.51], [5.44, 0.94, 9.57], [4.64, 4.84, 1.71], [6.6, 2.66, 2.34], [2.5, 8.92, 8.2], [10.22, 4.72, 5.29], [7.66, 5.66, 2.29], [4.53, 3.67, 8.09], [6.89, 5.04, 5.8], [5.79, 2.05, 5.39], [8.8, 2.48, 6.39], [4.24, 10.12, 2.67]], "Co": [[3.23, 6.12, 5.57], [9.05, 5.26, 0.66], [8.16, 8.3, 9.08], [0.9, 6.25, 4.34], [0.24, 1.98, 2.5], [3.55, 6.3, 0.49], [5.41, 6.5, 6.39], [2.85, 3.47, 7.02], [0.08, 1.03, 0.25], [2.44, 4.35, 9.32], [8.11, 1.5, 3.01], [3.65, 8.23, 2.12], [5.35, 0.0, 5.9], [7.68, 1.17, 5.37], [1.38, 1.31, 4.57], [7.02, 3.32, 4.38], [4.21, 7.79, 8.81], [4.94, 4.08, 5.77], [0.38, 3.44, 0.61], [6.1, 5.5, 3.87], [1.7, 6.92, 2.12], [8.62, 5.39, 4.21], [6.15, 4.84, 7.86], [7.97, 4.49, 9.13], [2.24, 2.07, 0.81], [6.57, 4.34, 1.24], [6.72, 0.64, 7.8], [8.33, 0.35, 9.41], [8.36, 2.49, 0.57], [5.61, 6.65, 1.76], [3.8, 5.62, 7.87], [0.56, 3.17, 6.62], [3.82, 1.97, 5.06], [9.65, 0.19, 4.2], [9.8, 6.76, 8.41], [1.3, 5.42, 6.78], [2.32, 8.34, 0.1], [2.62, 4.24, 1.62], [7.35, 9.53, 4.09], [6.35, 2.7, 9.3], [4.08, 0.11, 0.67], [3.74, 2.11, 9.25], [9.46, 8.16, 4.21], [1.26, 2.43, 8.77], [6.0, 6.58, 9.48], [1.96, 6.91, 8.49], [0.09, 4.51, 8.71], [9.64, 6.83, 2.33], [0.41, 4.69, 2.65], [6.58, 1.01, 1.01], [4.76, 4.46, 9.91], [4.85, 1.94, 7.21], [10.03, 0.89, 6.49], [8.72, 4.5, 6.7], [6.17, 9.25, 9.79], [7.38, 7.15, 5.32], [3.27, 9.99, 4.47], [5.95, 9.13, 1.94], [8.54, 3.75, 2.48], [3.63, 5.88, 3.17], [5.69, 1.09, 3.49], [6.93, 2.92, 6.87], [7.63, 6.56, 7.58], [4.78, 3.55, 3.29], [1.06, 5.85, 0.25], [4.34, 10.06, 8.32], [2.1, 0.26, 9.57], [6.07, 8.47, 7.43], [0.41, 9.12, 8.48], [3.19, 1.68, 2.81], [3.72, 8.42, 6.54], [9.02, 2.44, 8.39], [7.48, 7.49, 3.06], [4.79, 2.55, 1.15], [9.58, 6.69, 6.08], [10.21, 7.97, 0.31], [2.51, 7.85, 4.14], [7.7, 7.15, 0.73], [9.54, 2.89, 4.55]], "Hf": [[8.58, 9.59, 1.64], [8.44, 9.16, 6.59], [2.4, 0.85, 6.98], [1.56, 9.81, 2.27], [2.19, 3.83, 4.39], [1.17, 8.43, 6.14], [5.14, 8.06, 4.27]]}}, "density": {"method": "The volume that VASP's r²SCAN gave after the learned potential's quench.", "known_error": "Against 31 measured amorphous metals it was 3% high on average, and its root-mean-square error in a change was 9%.", "g_per_cm3": 9.36}}